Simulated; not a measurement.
{"formula": "PaReAl2", "space_group": "P2_1/m", "property": "optical response and colour of a metal", "method": {"name": "r²SCAN", "program": "dft", "known_error": "In our tests on 21 metals, its reflectance near 633 nm missed the measured one by 4 percentage points in the median, but by 19 to 28 in copper, TiN and AuAl₂, and in an earlier test by 38 in VN."}, "notes": ["The spectrum is that of independent particles, without local fields or spin–orbit coupling. The free electrons' damping isn't calculated, but taken as 0.1 eV. The transitions between bands are smeared by 0.1 eV, and their lifetimes, which would smooth peaks and dips, are left out.", "A reflectance is a flat surface's at normal incidence, and the colour is that of its mirror reflection in daylight. They and ε are means over polarisations. The film is free-standing and has that mean ε, and the sunlight is AM1.5G. The sphere is far smaller than the wavelength, and a value for a range is a mean over photon energy.", "Correlation, which makes the electrons of a narrow f band heavier, is left out, so the real plasma energies are probably lower. r²SCAN misplaces the f levels of Pa, so the transitions from or to them are unreliable.", "The lowest plasmon is taken as the first energy at which ε₁ rises through zero with an ε₂ under 2, or under 5 if that zero is sharp. The strongest peak of energy loss can lie far higher. Over 8 eV ε₁ often grazes zero, so the plasmon can be many eV wide, and another zero could have counted. Its energy hasn't been tested against measurement.", "The remaining notes are on the crystal's structure and ground state.", "Few compounds of Pa have been made, so a missing competing phase is likelier than usual.", "DFT can miss strong correlation in the 5f bands of protactinium, so the real states at the Fermi level may be quite different."], "structure": {"cell": {"a": 4.453, "b": 6.977, "c": 5.067, "beta": 107.89}, "sites": [["Pa", "2e", 0.0333, 0.25, 0.1514], ["Re", "2e", 0.863, 0.25, 0.61], ["Al", "4f", 0.401, 0.0561, 0.7195]], "relaxed_in": "r²SCAN", "starting_structure": "a calculated one from the Open Quantum Materials Database"}, "values": {"unscreened_plasma_energy_of_free_electrons_eV": 2.36, "least_unscreened_plasma_energy_over_polarisations_eV": 1.97, "polarisation_of_plasmon_and_onset": "in the direction in which the crystal conducts best", "lowest_plasmon_eV": 18.18, "interband_onset_eV": null, "reflectance_percent": {"450 nm": 53, "550 nm": 57, "633 nm": 55, "650 nm": 55}, "permittivity_at_633_nm": {"ε1": 7.4, "ε2": 29}, "interband_ε2": {"0.5 eV": 41, "0.75 eV": 39, "1 eV": 38, "1.25 eV": 38, "1.5 eV": 31, "2 eV": 29, "3 eV": 20, "5 eV": 9.8}, "colour_CIELAB": {"L*": 79, "a*": -2, "b*": 3, "C*": 3}, "sunlight_absorbed_by_an_opaque_piece_percent": 44, "daylight_through_a_10_nm_film_percent": 16, "width_of_hyperbolic_range_eV": 0.0, "absorption_of_a_small_sphere_in_water_um2_per_um3": {"400 to 700 nm": 11, "700 to 1350 nm": 3.9}, "mean_interband_ε2_from_800_to_2500_nm": 37}, "ground_state": {"method": "r²SCAN", "program": "dft", "energy_above_hull_meV_per_atom": 6, "magnetic_order": "none"}, "notes_on_the_results": {"notes": ["The free electrons' plasma energy is 2.36 eV (2.7 at 8° from c, 2.4 along b and 2.0 nearly perpendicular to the bc plane). The plasmon is given for light polarised in the direction in which the crystal conducts best. That polarisation's ε₁ first rises through zero at 0.41 eV, but with an ε₂ of 78 that is too damped to count as a plasmon. The lowest zero that is sharp, or has little loss, is the plasmon at 18.18 eV.", "For light polarised in the direction in which the crystal conducts best, the ε₂ of the transitions between bands is already over 1 at 0.3 eV, the lowest energy that is looked at, so no onset is given. A clear window, in which it stays under 1 just above the plasmon, is looked for only where the plasmon lies under 5 eV.", "At 633 nm, by axis, ε is 2.4 + 30i at 15° from a, 9.4 + 41i at 33° from c and 11 + 17i along b. Depending on the polarisation, the reflectance runs from 45 to 64%, a contrast of 19 points.", "The absorption of a small sphere of it in water has no strong, clear peak between 0.5 and 5 eV, but rises to 52 μm² per μm³ by 5 eV. The sphere's plasmon needs ε₁ near −3.5 and a small ε₂.", "From 2.14 eV to 3.57 eV, ε₁ is negative for one polarisation and positive for another, and that is the widest of several such stretches. But to count as hyperbolic it has to be larger in size than ε₂ in both, and no such range is 0.05 eV wide. Within that stretch it comes nearest at 2.48 eV, where ε is −6.4 + 31i at 6° from c and 5.4 + 18i along b."]}, "run_times": {"this_property": ["r²SCAN single point with independent-particle optics (8 atoms, 450 k-points, 113 bands, k·p interpolation between the k-points): 3.7 min on 4 vCPUs (Intel Xeon)."]}}